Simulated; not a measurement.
{"step": "SiFI* → SiF* + I*", "face": "MnP-type RhSi(011)", "about": "Part of a network of reactions for the thermal atomic layer deposition of RhSi on itself. The slab was cut from the crystal at rev-vdW-DF2's lattice (a = 5.570, b = 3.107, c = 6.393 Å), and is 7.0 Å thick, with its lowest 50% of atoms held and Si outermost. In rev-vdW-DF2 it had the lowest surface energy of 38 endings of 9 low-index faces that aren't polar, each in its smallest cell, at chemical potentials midway between those of the film's equilibria with its two neighbouring solids. In rev-vdW-DF2's tests of this slab with Cl, CO and an adatom, a finer k-mesh than the energies' moved an energy of adsorption by up to 0.02 eV (1.2%), and more held layers by 0.05 eV (3.8%), where the percentages are of those energies' mean size. The film is taken to be this form of the crystal, though it may grow in another, or be amorphous.", "method": "Plane-wave PAW DFT in our DFT code. rev-vdW-DF2 made the structures and vibrations, from starts that learned potentials proposed, and r²SCAN+rVV10, optB88-vdW and RPBE are single points on those structures. optB88-vdW is close kin to rev-vdW-DF2, so their agreement shows little, and RPBE has no dispersion, so it binds large fragments too weakly. A star marks what is adsorbed. Each fragment is alone in its cell on a clean face, where a film that grows is crowded and rough. Energies are electronic, with no zero-point energy unless they say so. The slab is Rh48Si48, with its lowest 48 atoms held, in a cell of 1.58 nm² by 22.5 Å, with a dipole correction. Its k-mesh is 2×2 shifted for structures and 2×2 shifted for energies, which are extrapolated from a Gaussian smearing of 0.2 eV. Each energy had a search for lower electronic states. rev-vdW-DF2's also tested for a magnet, and the other methods have spin only where it found one. Wavenumbers are with the slab held still, so by the reduced mass the stretch of a bond to one of its atoms is too low, by up to about half where that atom is much the lighter. Reactants and products are each at their lowest found, and apart, from runs that aren't among those timed here. Atoms count as bonded within 1.22 times the sum of their covalent radii plus 0.1 Å, and hollows of different stacking aren't told apart.", "search": "The learned potential PET-MAD began 18 scans and 40 guesses with the bonds half made, and refined the lowest, which it also tried at 24 other places. Another learned potential climbed from 32 copies of the lowest tops. DFT tried 4 of the lowest paths, and a lower one may exist. Moves between sites and conformers are taken to be faster than the step. One calculator jumped between all these structures, which is the likely cause of any warning on its trajectory's energy.", "known_errors": ["Against 15 barriers of small molecules on Ru, Rh, Ir and NiAl, derived from measurements (three are those of functionals that match molecular beams, one of them RPBE), the mean absolute error was 0.41 eV (46% of the mean size) in rev-vdW-DF2, 0.50 (55%) in r²SCAN+rVV10, 0.35 (39%) in optB88-vdW and 0.16 (18%) in RPBE. On average rev-vdW-DF2 put the 7 from the gas 0.56 eV (77%) too low, the 5 splittings on the surface 0.29 eV (31%) too low and the 3 recombinations 0.28 eV (22%) too high. In rev-vdW-DF2, 29 differences between them of over 0.2 eV (0.87 on average) were 58% off, and 86% had the right sign. So rev-vdW-DF2 missed our pass mark (0.2 eV and 25%, with differences under 50% off and 85% right in sign). RPBE met it. Trends between faces are barely tested. No measured case had a halogen, a precursor or a large ligand, or was on Mo or a silicide.", "A random 162 steps were searched again on PET-MAD alone, about three times as hard and from another seed. In rev-vdW-DF2 its top was over 0.1 eV lower (about 14% of a typical barrier) in 24, and that much higher in 11. Only 10 of the lower ones were converged saddles that lead to the products, and those were at most 0.5 eV lower.", "As a test of the program alone, VASP made r²SCAN+rVV10 single points on the same structures for 1099 steps of smaller fragments without spin. Its barriers differed from our DFT code's by a mean 0.004 eV (0.6% of their mean size), and by at most 0.03."], "outcome": "The top is a saddle that was converged on DFT's forces, with a negative curvature along its mode. DFT relaxations from its two sides gave the structures before and after it. Those could stop at 0.05 eV/Å, so either may be a shelf and no true minimum.", "top_above_the_reactants_eV": {"rev-vdW-DF2": 0.38, "r²SCAN+rVV10": 0.4, "optB88-vdW": 0.38, "RPBE": 0.34, "range": "0.06 eV, 16% of their mean size (0.02 eV without RPBE)"}, "reaction_energy_eV": {"rev-vdW-DF2": 0.05, "r²SCAN+rVV10": 0.13, "optB88-vdW": 0.08, "RPBE": 0.09, "range": "0.08 eV, of values near zero (0.08 eV without RPBE)", "signs": "agree"}, "rates": {"about": "By transition-state theory, at kT/h over the highest in free energy of the top and the two sides, with no tunnelling, diffusion or count of equivalent paths. Where two fragments meet, a constant is per site, and is to be multiplied by both coverages. The adsorbate's atoms vibrate harmonically on a rigid slab, with imaginary modes and those under 50 cm⁻¹ raised to that, which understates the entropy of what is loosely bound.", "°C": [200, 300, 400], "forward": {"rev-vdW-DF2_zero_point_change_to_the_top_eV": -0.02, "rev-vdW-DF2_prefactor_over_the_top_at_300_°C_per_s": "6.5e+12", "log10_rate_constant_per_s": {"rev-vdW-DF2": [8.9, 9.6, 10.1], "r²SCAN+rVV10": [8.7, 9.4, 9.9], "optB88-vdW": [8.9, 9.6, 10.1], "RPBE": [9.4, 10.0, 10.4], "range": [0.7, 0.6, 0.5], "range_without_RPBE": [0.2, 0.2, 0.2]}}, "backward": {"rev-vdW-DF2_zero_point_change_to_the_top_eV": 0.0, "rev-vdW-DF2_prefactor_over_the_top_at_300_°C_per_s": "3.8e+12", "log10_rate_constant_per_s": {"rev-vdW-DF2": [9.1, 9.7, 10.2], "r²SCAN+rVV10": [9.8, 10.3, 10.6], "optB88-vdW": [9.4, 9.9, 10.3], "RPBE": [10.0, 10.4, 10.8], "range": [0.9, 0.7, 0.6], "range_without_RPBE": [0.7, 0.6, 0.4]}}}, "in_rev-vdW-DF2": {"apart": {"SiFI*": "Si to 2 Rh; I to 1 Si", "SiF*": "Si to 3 Rh and 2 Si", "I*": "I to 2 Rh and 1 Si"}, "along_the_path": {"before": {"eV_against_the_top_on_the_structures_mesh": -0.38, "parting_Si2–I3_Å": 2.66, "bonded": "Si to 2 Rh; I to 1 Si"}, "top": {"eV_against_the_top_on_the_structures_mesh": 0.0, "parting_Si2–I3_Å": 3.63, "bonded": "Si to 2 Rh and 1 Si; I to 1 Si"}, "after": {"eV_against_the_top_on_the_structures_mesh": -0.35, "parting_Si2–I3_Å": 4.37, "bonded": "Si to 3 Rh and 2 Si; I to 1 Si"}}, "at_the_top": {"bonds_to_the_slab_Å": {"Si2–Rh(s)": [2.24, 2.3], "Si2–Si(s)": [2.8], "I3–Si(s)": [2.53]}, "own_bonds_Å": {"F1–Si2": 1.6}, "bader_charge_e": 0.2, "bader_charges_e": {"F1": -0.86, "Si2": 1.52, "I3": -0.46}, "work_function_eV": {"clean": 4.84, "with_it": 5.02}, "d_band_centre_of_the_bonded_atoms_when_clean_eV": -2.06, "largest_move_of_a_slab_atom_Å": 0.24, "wavenumbers_cm-1": "139i 24 35 85 103 130 255 272 872", "structure_Å": "F1 0.00 0.00 2.53; Si2 -0.34 -0.54 1.07; I3 -3.34 -1.78 2.71; Si(s) 0.57 0.19 -1.47; Rh(s) -1.71 -0.19 -0.68; Rh(s) 0.29 -2.16 -0.44; Si(s) -3.71 -1.40 0.23"}}, "run_times": ["a search for a fragment's poses with the learned potential PET-MAD (99 atoms): 538 s on 16 vCPUs (AMD EPYC).", "a search for a step's saddles with the learned potential PET-MAD (99 atoms): 1,042 s on 16 vCPUs (Intel Xeon).", "rev-vdW-DF2 search for a saddle and its ends in our DFT code, with the learned potential PET-MAD choosing the steps, 2 runs (99 atoms): 497 to 925 s each on 16 vCPUs (AMD EPYC, Intel Xeon).", "rev-vdW-DF2 relaxation of a slab in our DFT code (96 atoms): 34 s on 16 vCPUs (AMD EPYC).", "rev-vdW-DF2 single point on a slab in our DFT code, with a search for lower electronic states, 3 runs (96 to 99 atoms): 20 to 1,312 s each on 16 vCPUs (AMD EPYC, Intel Xeon).", "r²SCAN+rVV10 single point on a slab in our DFT code, with a search for lower electronic states, 2 runs (96 to 99 atoms): 98 to 316 s each on 16 vCPUs (AMD EPYC, Intel Xeon).", "optB88-vdW single point on a slab in our DFT code, with a search for lower electronic states, 2 runs (96 to 99 atoms): 34 to 83 s each on 16 vCPUs (AMD EPYC, Intel Xeon).", "RPBE single point on a slab in our DFT code, with a search for lower electronic states, 2 runs (96 to 99 atoms): 19 to 26 s each on 16 vCPUs (AMD EPYC).", "searches for saddles and their ends with a learned potential, and not DFT (99 atoms): 29 s on one shared H100.", "rev-vdW-DF2 force constants of an adsorbate by finite differences in our DFT code (99 atoms): 275 s on 16 vCPUs (AMD EPYC)."]}